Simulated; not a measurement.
{"material": "amorphous B₄₆Ca₂₃Al₁₉Si₁₂ oxide", "family": "silicate glasses and oxynitrides", "design": {"base": "B", "second": "Ca", "second_percent": 23, "third": "Si", "third_percent": 12, "fourth": "Al", "fourth_percent": 19, "nitrogen": 0}, "nominal_atomic_percent": {"Al": 7.77, "B": 18.81, "Ca": 9.41, "O": 59.1, "Si": 4.91}, "method": "The learned potential PET-MAD-S 1.6 cooled 6 melts of about 100 atoms (starting temperature 3100 to 3900 K) at 84 to 110 K/ps, with its pressure corrected to DFT's, to 45% of their starting temperature, and then to 300 K in a few ps. r²SCAN+rVV10 then relaxed each glass's atoms and volume at 0 K. Springs kept the hot anions from pairing. So fast a quench leaves more disorder than a real glass has, and the composition may really crystallise or unmix. VASP then calculated the cells in r²SCAN+rVV10 at one k-point, without spin. A cell counts as relaxed if no force is over 0.15 eV/Å. A learned potential proposes how the ions follow a strain or a field, and directions in which it slides are pinned. That can leave one cell's modulus a fifth too high. The moduli are Voigt's averages, an upper bound. Neighbours are counted within 1.32 times the cation's usual distance to its three nearest anions, and their means are over the cations. The mean bond length averages each kind of bond's median. The formation energy is from the elements' crystals and molecules, whose runs had their own cutoff and k-meshes, with no correction. The electrons' responses are plain r²SCAN's. The spectrum is of independent electrons on a finer mesh, with the empty bands raised by HSE06's shift. Tauc's line is fitted where α is 30,000 to 200,000 per cm, and no gap is given where it ends well below the cells' lowest transitions. The index is at 633 nm, from ε∞ in a finite field, with that spectrum's dispersion.", "check_against_measurements": {"summary": "Against measurements on dense films and bulk glasses of oxides and oxynitrides, this method's mean error, and its root-mean-square error in a change, were: density 1% low and 5% (45 cases); Young's modulus 18% low and 21% (29 cases); index 1% high and 3% (34 cases); dielectric constant κ 3% low and 37% (76 cases); Tauc gap 13% low and 23% (31 cases, and 1 with no value). Over amorphous materials of all sorts, they were 1% high and 2% for 50 bond lengths, and 1% high and 13% for 53 coordination numbers. No formation energy or thermal conductivity was compared.", "properties": {"density": {"bar": "met", "least_change_taken_as_resolved": "12%"}, "Young's modulus": {"bar": "missed, with an error in a change of 21% (23% among films), against a bar of 11% and 64% for predicting no change", "least_change_taken_as_resolved": "26%"}, "refractive index": {"bar": "missed, with an error in a change of 4.1% among films, against a bar of 3.5% and 19% for predicting no change", "least_change_taken_as_resolved": "7%"}, "dielectric constant κ": {"bar": "missed, with an error in a change of 37% (45% among films), against a bar of 15% and 90% for predicting no change", "least_change_taken_as_resolved": "57%"}, "Tauc gap": {"bar": "missed, with an error in a change of 23%, against a bar of 9% and 39% for predicting no change", "least_change_taken_as_resolved": "26%"}, "mean bond length": {"bar": "missed, with an error in a change of 2.7% among films, against a bar of 2% and 22% for predicting no change", "least_change_taken_as_resolved": "4%"}, "mean coordination number": {"bar": "missed, with an error in a change of 13% (15% among films), against a bar of 10% and 69% for predicting no change", "least_change_taken_as_resolved": "17%"}}}, "density_g_per_cm3": {"mean": 2.513, "standard_error": 0.048, "cells": 6}, "youngs_modulus_gpa": {"mean": 61.498, "standard_error": 5.362, "cells": 6}, "refractive_index": {"mean": 1.579, "standard_error": 0.015, "cells": 4}, "static_dielectric_constant": {"mean": 6.444, "standard_error": 0.294, "cells": 4}, "tauc_gap_ev": {"mean": 6.785, "standard_error": 0.049, "cells": 4}, "mean_coordination": {"mean": 4.189, "standard_error": 0.044, "cells": 6}, "mean_bond_length_angstrom": {"mean": 1.847, "standard_error": 0.009, "cells": 6}, "formation_energy_ev_per_atom": {"mean": -2.94, "standard_error": 0.006, "cells": 6}, "reuss_lower_bound_on_youngs_modulus_gpa": 51.144, "neighbours": {"Al": {"O": {"number": 4.261, "median_distance_angstrom": 1.77}}, "B": {"O": {"number": 3.062, "median_distance_angstrom": 1.374}}, "Ca": {"O": {"number": 6.464, "median_distance_angstrom": 2.411}}, "O": {"Al": {"number": 0.555, "median_distance_angstrom": 1.77}, "B": {"number": 0.972, "median_distance_angstrom": 1.374}, "Ca": {"number": 1.025, "median_distance_angstrom": 2.411}, "Si": {"number": 0.343, "median_distance_angstrom": 1.625}}, "Si": {"O": {"number": 4.033, "median_distance_angstrom": 1.625}}}, "spectrum": {"note": "Near and below the gap it includes the defect states that so fast a quench leaves.", "photon_energy_ev": [5.8, 6.3, 6.8, 7.3, 7.8, 8.3, 8.8, 9.3, 9.8], "epsilon_2": [0.001, 0.012, 0.044, 0.118, 0.264, 0.567, 1.075, 1.689, 2.136]}, "notes_on_the_results": {"remarks": ["HSE06's highest filled and lowest empty levels at Γ, which may be a defect's, lie 5.88, 5.90, 6.02, 5.60 eV apart in the cells. It puts the six levels on each side of the gap 1.20 eV further apart, on average, than r²SCAN does.", "Tauc's line is fitted to the cells' mean r²SCAN spectrum of independent electrons, raised by that much, where α is 30,000 to 200,000 cm⁻¹. α first reaches 10,000 cm⁻¹ at 6.85 eV and 100,000 cm⁻¹ at 8.15 eV.", "The cells' own indices are 1.581, 1.545, 1.572, 1.616, and those cells' mean density is 2.493 g/cm³."]}, "run_times": ["melt and quench on the learned potential PET-MAD-S 1.6 (with VASP's single points, to correct its pressure), 6 runs (98 to 103 atoms): 3,271 to 8,444 s each on 4 vCPUs (AMD EPYC, Intel Xeon).", "r²SCAN+rVV10 relaxation in VASP, 6 runs (98 to 103 atoms): 330 to 1,110 s each on 16 vCPUs (AMD EPYC, Intel Xeon).", "r²SCAN response to a field in VASP, 4 runs (98 to 103 atoms): 782 to 1,691 s each on 16 vCPUs (AMD EPYC, Intel Xeon).", "r²SCAN+rVV10 force constants in VASP, 4 runs (98 to 103 atoms): 501 to 675 s each on 16 vCPUs (AMD EPYC, Intel Xeon).", "r²SCAN+rVV10 elastic constants in VASP, 6 runs (98 to 103 atoms): 415 to 1,073 s each on 16 vCPUs (AMD EPYC).", "HSE06 levels in VASP, 4 runs (98 to 103 atoms): 112 to 187 s each on 16 vCPUs (AMD EPYC, Intel Xeon).", "r²SCAN optical spectrum in VASP, 4 runs (98 to 103 atoms): 242 to 564 s each on 16 vCPUs (AMD EPYC)."]}